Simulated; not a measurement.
{"formula": "EuAmZr2O7", "space_group": "Imma", "property": "magnetic ground state among collinear orders", "method": {"name": "r²SCAN", "program": "dft", "known_error": "On compounds of Ce, Yb and the actinides in our tests, it told rightly whether a magnet has a net moment or is an antiferromagnet in 29 of 41, and gave moments to 30 of 43 that have no magnetic order."}, "notes": ["The moments are spins alone, and a site's is that within a sphere whose radius is about 0.4 of its atom's shortest bond.", "A label such as O1 counts that element's sites, in the structure's order.", "The values with spin–orbit coupling rest on a further run, with no atom moved and the spins started along c. All the others leave it out.", "The polarisation is averaged over about 0.1 eV.", "Nearly all the compounds of Am from which the hull is built are copies of like elements' compounds, so a missing competing phase is likelier than usual.", "r²SCAN can make the volume of a compound of divalent Eu 5% too small. It also binds trivalent Eu too weakly, by about 0.6 eV for each Eu atom beyond its usual error, in our test against measurement.", "A partly filled 5f shell has several states in r²SCAN, and a calculation can end in one that is up to 0.1 eV per atom above the lowest, with another gap and another ranking of the magnetic orders. In our tests against measurement, r²SCAN bound trivalent americium too weakly, by about 0.8 eV for each Am atom, and tetravalent by 0.4. So it can make americium divalent where it really isn't.", "The moments on americium are the spins alone, without the orbital moment. In trivalent americium, the usual kind, the orbital moment cancels the spin, so americium may really have no moment.", "r²SCAN can give a metal moments that are too large, or that the real one lacks, and can choose the wrong order."], "caution": "Some of these results are doubtful; see the notes after them.", "structure": {"cell": {"a": 7.524, "b": 7.509, "c": 10.635}, "sites": [["Eu", "4a", 0, 0, 0], ["Am", "4c", 0.25, 0.25, 0.25], ["Zr", "4b", 0, 0, 0.5], ["Zr", "4d", 0.25, 0.25, 0.75], ["O", "4e", 0, 0.25, 0.1304], ["O", "4e", 0, 0.25, 0.4121], ["O", "4e", 0, 0.25, 0.8348], ["O", "16j", 0.2096, 0.0375, 0.6258]], "relaxed_in": "r²SCAN", "starting_structure": "a guess, made by putting other elements into another crystal's structure, with its cell estimated from like compounds, by learned potentials and a fit to DFT's volumes"}, "values": {"magnetic_order": "ferromagnetic", "kind_of_order_is_decided_in_this_method": true, "net_moment_μB_per_formula_unit": 12.0, "magnetisation_T": 0.93, "site_moments_μB": {"Eu": 6.17, "Am": 5.22, "O1": -0.1, "O2": -0.03}, "spin_polarisation_at_fermi_level_percent": 100, "whole_band_gap_of_the_insulating_spin_eV": 3.92, "with_spin_orbit": {"sizes_of_spin_moments_μB": {"Eu": 6.15, "Am": 5.01}, "net_spin_moment_μB_per_formula_unit": 11.82}, "without_it_on_the_same_k_points": {"sizes_of_spin_moments_μB": {"Eu": 6.17, "Am": 5.22}, "net_spin_moment_μB_per_formula_unit": 12.0}, "list_of_orders": [{"order": "parallel spins", "energy_meV_per_magnetic_atom": 0}, {"order": "spins opposed in none of the Am–Am pairs at 3.76 Å, all at 6.51 Å, all of the Eu–Eu pairs at 3.75 Å and half of the Am–Eu pairs at 3.76 Å", "energy_meV_per_magnetic_atom": 10.0}, {"order": "spins opposed in none of the Am–Am pairs at 3.76 Å, half at 6.51 Å, half of the Eu–Eu pairs at 3.75 Å and 3/4 of the Am–Eu pairs at 3.76 Å", "energy_meV_per_magnetic_atom": 12.3}, {"order": "Am opposed to Eu (spins opposed in none of the Am–Am pairs at 3.76 Å, none at 6.51 Å, none of the Eu–Eu pairs at 3.75 Å and all of the Am–Eu pairs at 3.76 Å)", "energy_meV_per_magnetic_atom": 13.8}, {"order": "spins opposed in all of the Am–Am pairs at 3.76 Å, all at 6.51 Å, none of the Eu–Eu pairs at 3.75 Å and half of the Am–Eu pairs at 3.76 Å", "energy_meV_per_magnetic_atom": 28}]}, "ground_state": {"method": "r²SCAN", "program": "dft", "energy_above_hull_meV_per_atom": 0}, "notes_on_the_results": {"notes": ["By their coarse meshes of k-points, the list's energies can be several meV off.", "Its Eu has a moment of about 6 μB, which marks it as trivalent, or nearly so. The real trivalent ion has no moment in its ground state, since its orbital moment, which is left out here, cancels its spin. r²SCAN also puts its one empty majority-spin 4f level at or just above the Fermi level, which closes any real gap or makes it far too narrow.", "This is the lowest state found from 14 collinear starts. The list's distances and energies, per Eu or Am atom, are from rougher runs with fewer k-points, on the structure relaxed from parallel spins. With the full k-points, and relaxed only where that promised a gain, the best other state lies 10.1 meV per Eu or Am atom higher. The list leaves out further states, from +30 up.", "The ground state's Fermi level lies about 0.1 eV below a gap of about 0.5 eV, with 2 holes between them for every 22 atoms. It is a half-metal, with its gap in the minority spin. r²SCAN puts europium's filled 4f states too high, which often closes a gap, and then makes its magnetic order and spin polarisation unreliable. In that functional the crystal's electrons nearly fill whole bands, so the real one may well be a semiconductor. r²SCAN puts the filled 5f levels of americium too high and the empty ones too low, which can close a gap, and then makes its magnetic order and spin polarisation unreliable. Such salts are usually insulators, so the real crystal may well have a gap."]}}